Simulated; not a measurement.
{"formula": "LiSbSeS", "space_group": "Cc", "property": "Mössbauer parameters", "of": {"nucleus": "121Sb"}, "method": {"name": "r²SCAN", "program": "dft", "known_error": "In our tests its isomer shifts missed 16 measured ones by 0.5 mm/s on average, and its quadrupole couplings missed 83 measured ones of various elements, three of them Sb's, by 10% in the median."}, "notes": ["The parameters are for atoms at rest. Velocities are for the γ ray of 37.13 keV. The coupling is eQVzz, for the ground level's tabulated quadrupole moment Q of −543 mb (Stone, IAEA, INDC(NDS)-0833, 2021).", "The isomer shift is against InSb, from the density at the nucleus by a straight line that is fitted to the measured shifts of 16 sites. In our tests that line put InSb itself at +0.47 mm/s, and not at zero. How well it ranks similar crystals hasn't been tested.", "Spin–orbit coupling is left out, which can move the gradients at and beside Sb. In our tests it moved some heavy elements' by next to nothing, and Bi's in Bi₂Se₃ by over half.", "The remaining notes are on the crystal's structure and ground state.", "The ground state's two gaps alone don't show whether spin–orbit coupling has inverted the bands.", "With spin–orbit coupling a gap in r²SCAN is usually too narrow, unless the bands are inverted, so it needn't be nearer the real one than the gap without."], "caution": "The crystal's structure or ground state is in some doubt; see the notes after the results.", "structure": {"cell": {"a": 12.612, "b": 5.676, "c": 5.738, "beta": 114.49}, "sites": [["Li", "4a", 0, 0.2402, 0], ["Sb", "4a", 0.2214, 0.2491, 0.7303], ["Se", "4a", 0.2584, 0.2502, 0.2993], ["S", "4a", 0.0151, 0.2473, 0.555]], "relaxed_in": "r²SCAN", "starting_structure": "a calculated one, made by putting other elements into a structure from the Materials Project or the Crystallography Open Database and relaxing it with the learned potential PET-OMat"}, "values": {"sites": {"Sb": {"isomer_shift_mm_per_s": -5.02, "quadrupole_coupling_mm_per_s": 10.36, "Vzz_1e21_V_per_m2": -23.6, "asymmetry": 0.13, "Vzz_axis": "at 14° to its shortest bond (to S)"}}}, "ground_state": {"method": "r²SCAN", "program": "dft", "energy_above_hull_meV_per_atom": 33, "magnetic_order": "none"}, "notes_on_the_results": {"notes": ["By Löwdin's projections, Sb's valence shell holds 1.81 s and 2.53 p electrons, of which the p orbital along the axis of Vzz holds 0.89 electrons, and the two across it 0.82 each on average. These counts move charge from anions to cations, so they compare only between sites with like neighbours, and to about 0.03 electron. In our tests an imbalance of under 0.2 electron followed the gradient poorly. In a few test crystals an s electron was worth about −19 mm/s of shift, and a p electron +1.", "The remaining notes are on the crystal's structure and ground state.", "In r²SCAN, a gap as narrow as this crystal's is often half the real one, or less."]}, "run_times": {"this_property": ["r²SCAN single point with electric field gradients (8 atoms, 240 k-points): 40 s on 4 vCPUs (Intel Xeon).", "r²SCAN single point (8 atoms, 240 k-points): 44 s on 4 vCPUs (Intel Xeon).", "Together these used 5.6 vCPU-minutes."]}}